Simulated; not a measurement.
{"material": "amorphous Zr₀.₈La₀.₂O₁.₉ on GaN", "family": "amorphous insulators on GaN and silicon carbide", "design": {"channel": "GaN", "host": "Zr", "guest": "La", "share": 0.2, "nitrogen": 0}, "what": "one cell of amorphous Zr₀.₈La₀.₂O₁.₉", "formula": "La6Zr24O57", "method": "Quenched from the melt with the learned potential PET-MAD, which also gave the vibrations, and relaxed with its cell in r²SCAN (our DFT code). The gap with vibrations is from one snapshot, so its difference from the gap at rest is noisy. A gap is at Γ. It passes over one filled level for every 20 anions, and up to as many empty ones that are spread over fewer than ten atoms. The optical permittivity is from r²SCAN in VASP.", "check_against_measurements": {"summary": "Barriers for holes were compared with 18 photoemission values from three groups, mostly of simple oxides on GaN. A change of insulator within one group's values was 0.63 eV off, against 1.03 eV for predicting no change, but among the metal oxides alone it was hardly better than predicting no change. Barriers for electrons failed the same check (1.6 eV off, no better than no change), and oxynitrides, the interface's own dipole and the other properties are unchecked.", "properties": {"barrier for holes": {"bar": "missed, with an error in a change of 0.63 eV, where 0.5 was allowed and predicting no change gives 1.03", "least_change_taken_as_resolved": "0.65 eV"}}, "failed": {"barrier for electrons": "an error in a change of 1.63 eV, against a bar of 0.50 and 1.60 for predicting no change"}}, "known_limit": "Against 12 measured cases on GaN and SiC, ten of this method's conduction edges were within about 0.8 eV, as often high as low. MgO's was about 3 eV too low, and that of an oxide of Al and Ti 1.5 eV too high. So a change in the barrier for electrons between insulators was no better than predicting none.", "caveats": ["By our own rule, a cell is partly crystallised if its cations' strongest Bragg peak is over half a perfect crystal's. Glassy ones have 0.15 to 0.4 of it, and some lie between.", "The hybrid's gaps of these glasses can miss those of real films by about 2 eV either way. Silica's is 9.9 eV against a measured 8.9 (Afanas'ev and Stesmans, 2000), and MgO's barriers on GaN are 2.3 eV for holes and 0.1 for electrons, against a measured 1.2 and 2.8 (Supardan and colleagues, 2019)."], "quench_ps": 14.1, "partly_crystallised": true, "density_g_cm3": 5.496, "optical_permittivity_zz": 4.438, "gap_ev": {"r2scan": 4.323, "hse06": 5.402, "dielectric_dependent_pbe0": 5.937, "dielectric_dependent_pbe0_with_vibrations": 5.764}, "cations": {"La": {"anions_around": 8.5, "median_bond_angstrom": 2.535}, "Zr": {"anions_around": 6.333, "median_bond_angstrom": 2.116}}, "largest_force_left_ev_angstrom": 0.05, "structure_from_learned_potential": {"lattice_angstrom": [[10.594, 0.0, 0.0], [0.0, 10.594, 0.0], [0.0, 0.0, 10.594]], "sites_fractional": [["Zr", 0.614, 0.3882, 0.6241], ["O", 0.6445, 0.4411, 0.234], ["Zr", 0.8188, 0.0949, 0.0484], ["Zr", 0.5272, 0.7402, 0.555], ["O", 0.7955, 0.2576, 0.6343], ["La", 0.491, 0.1004, 0.5171], ["Zr", 0.5096, 0.6746, 0.1361], ["O", 0.0419, 0.0679, 0.2293], ["O", 0.3331, 0.3351, 0.2604], ["La", 0.9973, 0.3479, 0.9351], ["Zr", 0.6451, 0.8307, 0.8399], ["O", 0.1578, 0.9067, 0.7122], ["Zr", 0.1443, 0.0437, 0.0581], ["O", 0.1617, 0.2501, 0.0893], ["O", 0.0753, 0.8695, 0.9489], ["O", 0.7792, 0.974, 0.8656], ["O", 0.5479, 0.5457, 0.5217], ["O", 0.8289, 0.505, 0.9955], ["O", 0.6739, 0.7156, 0.6934], ["Zr", 0.4612, 0.0399, 0.082], ["O", 0.5383, 0.8992, 0.185], ["La", 0.6233, 0.3824, 0.9896], ["O", 0.832, 0.2633, 0.3993], ["O", 0.4861, 0.8518, 0.7088], ["O", 0.8675, 0.9279, 0.3969], ["Zr", 0.1538, 0.0812, 0.6024], ["Zr", 0.1845, 0.7093, 0.029], ["O", 0.9874, 0.1052, 0.9634], ["O", 0.0359, 0.164, 0.4739], ["O", 0.5766, 0.298, 0.4515], ["O", 0.3117, 0.0647, 0.2033], ["Zr", 0.9698, 0.8869, 0.7922], ["O", 0.2747, 0.7366, 0.8642], ["O", 0.1607, 0.2447, 0.7311], ["Zr", 0.1751, 0.2086, 0.3072], ["Zr", 0.6792, 0.8846, 0.3193], ["O", 0.6957, 0.0217, 0.6014], ["Zr", 0.9867, 0.8825, 0.2538], ["O", 0.8222, 0.9144, 0.1459], ["O", 0.9764, 0.7369, 0.6699], ["O", 0.559, 0.2169, 0.7345], ["O", 0.1312, 0.561, 0.4957], ["O", 0.4061, 0.3819, 0.6454], ["O", 0.883, 0.5323, 0.3436], ["O", 0.0671, 0.754, 0.3773], ["Zr", 0.3351, 0.9051, 0.8124], ["La", 0.9718, 0.3841, 0.5368], ["O", 0.3416, 0.0745, 0.6903], ["Zr", 0.7017, 0.5665, 0.3766], ["O", 0.6021, 0.1645, 0.1062], ["O", 0.4524, 0.513, 0.063], ["O", 0.2783, 0.1783, 0.4661], ["O", 0.6682, 0.4706, 0.7905], ["O", 0.3895, 0.3056, 0.9477], ["O", 0.6941, 0.745, 0.4494], ["O", 0.4754, 0.6576, 0.3215], ["Zr", 0.2888, 0.4072, 0.0901], ["O", 0.1854, 0.9314, 0.4768], ["O", 0.7067, 0.6963, 0.2154], ["La", 0.3203, 0.8435, 0.3143], ["O", 0.8459, 0.7429, 0.8759], ["O", 0.6306, 0.7074, 0.9816], ["O", 0.3006, 0.0427, 0.9486], ["Zr", 0.3461, 0.2553, 0.7704], ["O", 0.8329, 0.2452, 0.1494], ["O", 0.9497, 0.0393, 0.668], ["O", 0.7773, 0.2323, 0.9105], ["O", 0.9595, 0.4625, 0.752], ["Zr", 0.821, 0.6765, 0.058], ["Zr", 0.1394, 0.7548, 0.5593], ["O", 0.5073, 0.8965, 0.4362], ["O", 0.1521, 0.5106, 0.9912], ["Zr", 0.0637, 0.5715, 0.3055], ["Zr", 0.8458, 0.0936, 0.4909], ["Zr", 0.6893, 0.2607, 0.2836], ["O", 0.329, 0.714, 0.5337], ["La", 0.3502, 0.4761, 0.4343], ["O", 0.2312, 0.5844, 0.2105], ["O", 0.0982, 0.3788, 0.3342], ["O", 0.9912, 0.6939, 0.1465], ["O", 0.3572, 0.773, 0.0918], ["Zr", 0.7296, 0.133, 0.7531], ["O", 0.5156, 0.9528, 0.9185], ["O", 0.1575, 0.8704, 0.1624], ["O", 0.6739, 0.0756, 0.3537], ["Zr", 0.8201, 0.586, 0.7431], ["O", 0.777, 0.5043, 0.565]]}, "structure_after_r2scan": {"lattice_angstrom": [[10.528, -0.007, -0.022], [-0.007, 10.474, 0.037], [-0.022, 0.037, 10.782]], "sites_fractional": [["Zr", 0.6173, 0.3887, 0.6228], ["O", 0.6408, 0.4407, 0.239], ["Zr", 0.8093, 0.0934, 0.0461], ["Zr", 0.5281, 0.7413, 0.556], ["O", 0.7964, 0.2572, 0.6317], ["La", 0.4872, 0.0999, 0.518], ["Zr", 0.5102, 0.6754, 0.138], ["O", 0.0484, 0.0677, 0.2344], ["O", 0.335, 0.3343, 0.2565], ["La", 0.992, 0.35, 0.9381], ["Zr", 0.6435, 0.8258, 0.8396], ["O", 0.1567, 0.9038, 0.7123], ["Zr", 0.1418, 0.0481, 0.0598], ["O", 0.1613, 0.2506, 0.089], ["O", 0.0719, 0.8688, 0.9466], ["O", 0.7787, 0.9708, 0.8628], ["O", 0.5519, 0.5473, 0.5202], ["O", 0.8275, 0.4985, 0.0112], ["O", 0.6771, 0.7207, 0.6892], ["Zr", 0.4589, 0.034, 0.082], ["O", 0.5397, 0.8966, 0.187], ["La", 0.6187, 0.3858, 0.9805], ["O", 0.8299, 0.2662, 0.399], ["O", 0.482, 0.8451, 0.7125], ["O", 0.8683, 0.928, 0.3954], ["Zr", 0.1516, 0.0813, 0.6055], ["Zr", 0.1841, 0.7109, 0.0302], ["O", 0.9829, 0.107, 0.9687], ["O", 0.0345, 0.1608, 0.4742], ["O", 0.5734, 0.2985, 0.4537], ["O", 0.3143, 0.0644, 0.2062], ["Zr", 0.9687, 0.8836, 0.792], ["O", 0.2728, 0.735, 0.8675], ["O", 0.1592, 0.248, 0.7234], ["Zr", 0.1798, 0.2074, 0.3093], ["Zr", 0.6793, 0.884, 0.32], ["O", 0.6943, 0.0196, 0.6024], ["Zr", 0.9866, 0.8837, 0.2536], ["O", 0.8211, 0.9172, 0.1469], ["O", 0.9755, 0.7348, 0.6669], ["O", 0.559, 0.2179, 0.7319], ["O", 0.13, 0.561, 0.4959], ["O", 0.4082, 0.3891, 0.6461], ["O", 0.8859, 0.5345, 0.3448], ["O", 0.0803, 0.7596, 0.3753], ["Zr", 0.3341, 0.9049, 0.8156], ["La", 0.9794, 0.3819, 0.5389], ["O", 0.3404, 0.0755, 0.6941], ["Zr", 0.7031, 0.5655, 0.3753], ["O", 0.6001, 0.1613, 0.104], ["O", 0.4514, 0.5142, 0.0624], ["O", 0.2788, 0.1902, 0.4702], ["O", 0.6734, 0.4736, 0.7855], ["O", 0.3847, 0.3103, 0.9418], ["O", 0.6951, 0.7444, 0.4478], ["O", 0.4731, 0.656, 0.3191], ["Zr", 0.2875, 0.4089, 0.0893], ["O", 0.1971, 0.9352, 0.4828], ["O", 0.7077, 0.6959, 0.2153], ["La", 0.3181, 0.8406, 0.3133], ["O", 0.846, 0.7359, 0.8742], ["O", 0.6307, 0.7046, 0.9834], ["O", 0.2983, 0.04, 0.9528], ["Zr", 0.346, 0.2606, 0.7666], ["O", 0.8311, 0.2393, 0.1508], ["O", 0.9486, 0.0391, 0.6695], ["O", 0.7712, 0.2312, 0.9085], ["O", 0.959, 0.4601, 0.7536], ["Zr", 0.8211, 0.6749, 0.0579], ["Zr", 0.1441, 0.7549, 0.5591], ["O", 0.5065, 0.8958, 0.436], ["O", 0.1476, 0.512, 0.9943], ["Zr", 0.0659, 0.5728, 0.3069], ["Zr", 0.8424, 0.0943, 0.4905], ["Zr", 0.6894, 0.2597, 0.2814], ["O", 0.3311, 0.7096, 0.5342], ["La", 0.3544, 0.4694, 0.4342], ["O", 0.2299, 0.5868, 0.2061], ["O", 0.103, 0.3799, 0.3357], ["O", 0.9886, 0.6953, 0.1511], ["O", 0.3594, 0.7782, 0.0903], ["Zr", 0.7308, 0.132, 0.7502], ["O", 0.5163, 0.9505, 0.9188], ["O", 0.1554, 0.8714, 0.1576], ["O", 0.6723, 0.0762, 0.358], ["Zr", 0.8272, 0.5913, 0.7293], ["O", 0.7815, 0.5048, 0.5615]]}, "run_times": ["r²SCAN and HSE06 on the channel's crystal in our DFT code (4 atoms): 11 s on 16 vCPUs (Intel Xeon).", "melt, quench and vibrations of the glass with PET-MAD, 6 runs (87 atoms): 1,608 to 2,473 s each on 4 vCPUs (AMD EPYC).", "r²SCAN relaxation of the glass in our DFT code, 6 runs (87 atoms): 138 to 310 s each on 16 vCPUs (AMD EPYC, Intel Xeon).", "levels of the glass in our DFT code, once with HSE06 and twice with dielectric-dependent PBE0, 6 runs (87 atoms): 218 to 367 s each on 16 vCPUs (AMD EPYC, Intel Xeon).", "melt and quench of the insulator on the channel with PET-MAD, 10 runs (293 atoms): 1,177 to 1,541 s each on 16 vCPUs (AMD EPYC).", "r²SCAN relaxation of the stack in our DFT code, 10 runs (383 atoms): 497 to 1,915 s each on 16 vCPUs (Intel Xeon)."]}